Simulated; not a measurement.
{"material": "amorphous SiO₂/largely crystalline HfO₂ with an oxide layer of 50% Li and 50% Nb", "family": "dipole layers between amorphous silica and largely crystalline hafnia", "design": {"dopant": "Li", "codopant": "Nb", "share": 50}, "added_cations_1e14_per_cm2": {"Li": 3.63, "Nb": 3.63}, "method": "Learned potentials made this structure. NEP89 quenched the two films, and PET-MAD relaxed them, and then, with every mass set to 25 u, melted the middle of the stack at 5000 K, held it at 3200 K for 4.5 ps, cooled it to 1400 K in 9 ps and then to 100 K, and relaxed it. r²SCAN at 500 eV (PAW, Γ point, dipole correction) then relaxed it for up to 12 steps, towards 0.12 eV/Å. Atoms tagged 0 stayed where the potentials put them, and those tagged 2 moved as one body. The undoped stacks' and crystalline oxides' values were calculated beforehand in the DFT code, with the same PAW files. A threshold shift is the vacuum step of a blank, which is the same stack with a layer of HfO₂, less this stack's.", "check_against_measurements": "This method missed its check: for six elements, differences between mean shifts were 0.32 V off, where 0.25 was allowed and predicting no change gives 0.44. That supports a large change's direction, and not its size. The other quantities are unchecked. No measured shift was compared for Li. No measured shift was compared for Nb.", "limits": "There is no silicon channel, gate metal or fixed charge, and the layer was put at the interface by hand. The potentials have no explicit long-range electrostatics. PET-MAD's energies favour large dipoles more than r²SCAN's do, so it probably exaggerates differences between layers. The slab's free faces can set its gap. The melt's height is fixed by an assumed volume for each oxide, which the added thickness mostly repeats.", "note": "This is one small glass. Its step scatters from glass to glass by 0.6 to 1.2 V, depending on the layer, so only the mean of many is a prediction. A state's shares are as the DFT code divides it among the atoms, and another division would give other shares.", "zero_of_the_shifts": "The blank only adds HfO₂ to HfO₂, which should shift nothing, yet its vacuum step lies 0.26 ± 0.05 V from that of the stack with no layer, for an unknown cause. So the zero of these shifts is unsure by about that much, and those from the blank were mostly more negative than the measured ones.", "threshold_shift_of_all_cells_V": {"mean": -0.575, "standard_error": 0.079, "cells": 125, "mean_from_the_stack_with_no_layer": -0.315}, "r2SCAN": {"vacuum_step_hafnia_less_silica_eV": 0.149, "slab_gap_eV": 3.52, "highest_filled_state_shares": {"Si": 0.0, "O": 0.95, "Hf": 0.05, "Nb": 0.0, "Li": 0.0}, "lowest_empty_state_shares": {"Si": 0.0, "O": 0.36, "Hf": 0.04, "Nb": 0.59, "Li": 0.01}, "threshold_shift_V": -1.622, "largest_force_left_eV_per_angstrom": 0.085, "dopants": {"Li": {"effective_coordination_number": 2.95, "oxygen_bond_angstrom": 1.932, "share_of_its_oxygens_on_Si": 0.09, "share_of_its_oxygens_on_Hf": 0.36}, "Nb": {"effective_coordination_number": 4.21, "oxygen_bond_angstrom": 1.899, "share_of_its_oxygens_on_Si": 0.0, "share_of_its_oxygens_on_Hf": 0.53}}, "Si_O_Si_bridges": 48, "oxygens_on_one_Si": 0, "O_O_bonds": 0}, "structure_from_the_learned_potentials": {"cell_angstrom": [10.5, 10.5, 29.0], "elements": "Si Si O O O O O Si O O Si O O O Si O O O Si O O Si Si O O O O Si O O O O Si O Si O Si O Si O O O O O Si O Si Si Si O O Si Si O O O O O O Si O O O O O Si O Si Si O Si O O O O Hf O Hf Hf Hf O O O O O O Hf Hf Hf O O O Hf Hf Hf O O O O O Hf O O O O Hf Hf O O Hf O Hf O O O Hf Hf O O O Hf Hf O O Hf O Hf Hf O Hf O Hf O O O O O O O O O O O O Nb O Nb Li Nb Nb O O Li O O O O Li O O O Li O O", "tags": "00011101010000001100100100011011000111101101111110000000010110110001011022212212211211211212211211212222111122221212121212111122212211111111222211111111111111111111", "positions_angstrom": [[7.484, 8.54, 6.358], [7.099, 0.85, 6.347], [1.597, 6.34, 6.016], [5.469, 0.314, 12.008], [5.525, 4.259, 12.354], [8.327, 10.43, 11.618], [4.735, 9.194, 9.025], [1.896, 8.922, 11.809], [6.748, 2.186, 5.48], [0.36, 0.844, 11.143], [2.865, 2.581, 6.483], [6.34, 3.605, 7.591], [8.898, 7.745, 6.405], [1.711, 3.65, 6.046], [1.023, 4.974, 6.657], [5.766, 0.5, 7.246], [2.918, 4.939, 12.468], [8.101, 4.78, 12.149], [5.43, 6.338, 6.122], [4.28, 2.982, 5.843], [7.078, 2.374, 11.342], [6.027, 9.98, 8.497], [9.657, 0.68, 8.177], [9.904, 3.095, 11.564], [5.428, 6.012, 7.737], [2.886, 7.628, 7.973], [1.308, 4.886, 8.259], [4.004, 3.82, 12.001], [1.656, 6.232, 10.47], [9.919, 5.189, 6.466], [6.663, 0.336, 9.706], [0.291, 5.436, 12.56], [6.574, 5.019, 8.374], [10.076, 2.051, 8.971], [5.82, 3.424, 6.05], [1.651, 2.95, 10.274], [6.914, 0.759, 11.238], [3.688, 2.291, 12.565], [1.756, 6.015, 12.082], [6.456, 7.503, 5.692], [3.574, 1.112, 10.271], [9.824, 5.182, 10.133], [7.07, 8.876, 7.906], [2.113, 7.523, 12.677], [6.833, 4.003, 11.422], [6.628, 4.682, 9.959], [9.655, 4.683, 11.661], [3.878, 0.823, 11.846], [9.807, 10.138, 10.931], [3.097, 2.569, 8.082], [2.08, 8.963, 5.886], [1.762, 10.338, 6.717], [2.645, 7.499, 6.368], [8.332, 1.097, 7.366], [2.472, 10.2, 8.161], [7.482, 9.965, 5.546], [10.321, 6.966, 8.416], [2.517, 8.749, 10.343], [4.007, 6.961, 5.679], [0.573, 5.85, 9.335], [2.853, 10.155, 12.445], [2.395, 1.121, 5.962], [9.54, 10.015, 9.329], [4.03, 3.683, 10.364], [0.201, 0.15, 7.046], [9.241, 6.435, 7.295], [7.943, 5.784, 7.986], [0.217, 2.278, 10.447], [3.154, 8.936, 8.894], [0.242, 8.998, 11.651], [3.095, 2.563, 9.663], [5.884, 4.93, 5.394], [5.528, 4.2, 21.59], [5.53, 7.701, 21.583], [8.055, 0.707, 21.784], [10.403, 7.662, 19.481], [8.052, 7.705, 21.781], [4.271, 0.7, 23.167], [5.28, 0.709, 19.472], [9.521, 4.203, 23.179], [2.801, 7.697, 21.774], [5.127, 1.711, 15.169], [3.784, 4.26, 17.918], [0.28, 0.713, 21.586], [6.81, 8.066, 14.115], [1.401, 5.934, 19.965], [4.272, 4.198, 23.172], [7.943, 2.518, 18.206], [2.518, 9.315, 18.237], [5.561, 2.452, 23.547], [9.078, 4.228, 17.866], [0.277, 4.2, 21.596], [9.521, 7.704, 23.168], [7.865, 5.864, 18.08], [10.458, 4.222, 19.464], [3.122, 2.446, 23.602], [1.393, 9.403, 19.928], [1.318, 4.255, 17.951], [0.313, 9.455, 23.53], [6.523, 0.719, 17.82], [1.689, 9.451, 22.063], [0.279, 7.699, 21.585], [2.805, 0.703, 21.776], [3.122, 9.448, 23.588], [9.358, 5.918, 19.702], [10.477, 0.716, 19.5], [5.216, 4.182, 19.44], [6.576, 4.136, 18.016], [8.371, 5.958, 23.6], [9.524, 0.704, 23.17], [5.532, 0.71, 21.588], [1.685, 2.45, 22.076], [8.92, 7.693, 18.007], [5.561, 9.451, 23.534], [4.104, 2.394, 19.554], [6.937, 5.953, 22.072], [2.541, 2.581, 18.153], [8.053, 4.204, 21.793], [6.316, 8.069, 17.811], [3.123, 5.953, 23.598], [5.193, 7.732, 19.462], [6.94, 9.455, 22.071], [1.415, 2.482, 19.892], [9.07, 0.707, 18.006], [7.947, 9.467, 18.29], [6.654, 2.376, 19.911], [4.27, 7.698, 23.162], [1.685, 5.948, 22.075], [8.374, 9.454, 23.599], [2.636, 5.934, 18.38], [0.312, 5.955, 23.546], [6.937, 2.454, 22.078], [7.813, 2.27, 16.122], [2.43, 2.007, 16.055], [6.648, 9.505, 19.927], [7.382, 0.306, 13.989], [4.108, 5.943, 19.786], [4.085, 9.512, 19.623], [9.382, 2.495, 19.715], [1.336, 0.659, 18.017], [8.373, 2.453, 23.606], [5.561, 5.952, 23.539], [0.313, 2.45, 23.549], [2.802, 4.199, 21.79], [6.757, 0.866, 15.668], [5.23, 9.735, 15.577], [5.961, 7.73, 15.76], [2.821, 7.963, 15.092], [3.669, 0.611, 15.899], [8.838, 9.348, 14.484], [1.27, 7.63, 17.972], [9.462, 7.715, 14.16], [8.034, 6.484, 14.37], [6.635, 6.062, 19.777], [7.88, 9.573, 16.171], [7.223, 6.291, 16.155], [3.736, 7.635, 17.966], [5.895, 9.602, 13.598], [2.519, 9.603, 16.017], [3.891, 0.659, 17.743], [9.39, 9.446, 19.77], [0.693, 0.681, 16.14], [10.272, 10.371, 14.73], [4.397, 7.012, 15.309]]}, "structure_after_r2SCAN": {"cell_angstrom": [10.5, 10.5, 29.0], "elements": "Si Si O O O O O Si O O Si O O O Si O O O Si O O Si Si O O O O Si O O O O Si O Si O Si O Si O O O O O Si O Si Si Si O O Si Si O O O O O O Si O O O O O Si O Si Si O Si O O O O Hf O Hf Hf Hf O O O O O O Hf Hf Hf O O O Hf Hf Hf O O O O O Hf O O O O Hf Hf O O Hf O Hf O O O Hf Hf O O O Hf Hf O O Hf O Hf Hf O Hf O Hf O O O O O O O O O O O O Nb O Nb Li Nb Nb O O Li O O O O Li O O O Li O O", "tags": "00011101010000001100100100011011000111101101111110000000010110110001011022212212211211211212211211212222111122221212121212111122212211111111222211111111111111111111", "positions_angstrom": [[7.484, 8.54, 6.358], [7.099, 0.85, 6.347], [1.597, 6.34, 6.016], [5.375, 0.314, 11.941], [5.489, 4.268, 12.345], [8.284, 10.421, 11.643], [4.735, 9.194, 9.025], [1.861, 8.922, 11.789], [6.748, 2.186, 5.48], [0.315, 0.855, 11.16], [2.865, 2.581, 6.483], [6.34, 3.605, 7.591], [8.898, 7.745, 6.405], [1.711, 3.65, 6.046], [1.023, 4.974, 6.657], [5.766, 0.5, 7.246], [2.884, 4.952, 12.455], [8.059, 4.787, 12.112], [5.43, 6.338, 6.122], [4.28, 2.982, 5.843], [7.023, 2.372, 11.322], [6.027, 9.98, 8.497], [9.657, 0.68, 8.177], [9.863, 3.106, 11.556], [5.428, 6.012, 7.737], [2.886, 7.628, 7.973], [1.308, 4.886, 8.259], [3.967, 3.837, 11.99], [1.636, 6.227, 10.467], [9.919, 5.189, 6.466], [6.66, 0.32, 9.714], [0.252, 5.45, 12.548], [6.574, 5.019, 8.374], [10.076, 2.051, 8.971], [5.82, 3.424, 6.05], [1.616, 2.973, 10.273], [6.86, 0.751, 11.264], [3.628, 2.309, 12.529], [1.718, 6.023, 12.083], [6.456, 7.503, 5.692], [3.504, 1.124, 10.243], [9.804, 5.176, 10.121], [7.07, 8.876, 7.906], [2.063, 7.533, 12.658], [6.793, 3.998, 11.415], [6.594, 4.687, 9.95], [9.616, 4.692, 11.656], [3.808, 0.844, 11.815], [9.765, 10.146, 10.949], [3.097, 2.569, 8.082], [2.08, 8.963, 5.886], [1.762, 10.338, 6.717], [2.645, 7.499, 6.368], [8.332, 1.097, 7.366], [2.472, 10.2, 8.161], [7.482, 9.965, 5.546], [10.321, 6.966, 8.416], [2.521, 8.741, 10.338], [4.007, 6.961, 5.679], [0.559, 5.839, 9.339], [2.785, 10.18, 12.419], [2.395, 1.121, 5.962], [9.512, 10.032, 9.336], [4.0, 3.709, 10.35], [0.201, 0.15, 7.046], [9.241, 6.435, 7.295], [7.943, 5.784, 7.986], [0.19, 2.286, 10.46], [3.154, 8.936, 8.894], [0.219, 8.991, 11.602], [3.059, 2.588, 9.664], [5.884, 4.93, 5.394], [5.019, 4.298, 21.558], [5.021, 7.799, 21.551], [7.546, 0.805, 21.752], [9.936, 7.76, 19.448], [7.544, 7.803, 21.749], [3.762, 0.798, 23.135], [4.822, 0.799, 19.438], [9.012, 4.301, 23.147], [2.292, 7.795, 21.742], [4.747, 1.775, 15.13], [3.331, 4.359, 17.881], [-0.228, 0.811, 21.554], [6.495, 8.146, 14.088], [0.91, 6.031, 19.922], [3.764, 4.296, 23.14], [7.484, 2.612, 18.192], [2.058, 9.416, 18.218], [5.052, 2.55, 23.515], [8.625, 4.312, 17.835], [-0.232, 4.299, 21.564], [9.012, 7.802, 23.136], [7.425, 5.945, 18.085], [9.994, 4.309, 19.43], [2.613, 2.544, 23.57], [0.91, 9.505, 19.886], [0.863, 4.334, 17.916], [-0.196, 9.553, 23.498], [6.081, 0.804, 17.758], [1.181, 9.549, 22.031], [-0.23, 7.797, 21.553], [2.296, 0.802, 21.744], [2.614, 9.546, 23.556], [8.878, 6.007, 19.668], [10.018, 0.812, 19.464], [4.741, 4.28, 19.405], [6.121, 4.24, 17.995], [7.863, 6.056, 23.568], [9.016, 0.802, 23.138], [5.023, 0.809, 21.556], [1.176, 2.549, 22.044], [8.465, 7.792, 17.987], [5.052, 9.55, 23.502], [3.627, 2.483, 19.512], [6.428, 6.051, 22.04], [2.087, 2.673, 18.122], [7.544, 4.302, 21.761], [5.864, 8.17, 17.762], [2.614, 6.051, 23.566], [4.72, 7.827, 19.423], [6.431, 9.553, 22.039], [0.934, 2.572, 19.846], [8.615, 0.804, 17.985], [7.499, 9.564, 18.271], [6.166, 2.462, 19.866], [3.761, 7.796, 23.13], [1.176, 6.046, 22.043], [7.865, 9.552, 23.567], [2.17, 6.025, 18.356], [-0.197, 6.053, 23.514], [6.428, 2.552, 22.046], [7.402, 2.363, 16.086], [2.051, 2.086, 16.002], [6.164, 9.598, 19.882], [7.051, 0.396, 13.928], [3.625, 6.041, 19.755], [3.605, 9.602, 19.599], [8.901, 2.59, 19.695], [0.896, 0.754, 17.971], [7.864, 2.551, 23.574], [5.052, 6.05, 23.507], [-0.196, 2.548, 23.517], [2.293, 4.298, 21.758], [6.381, 0.947, 15.631], [4.86, 9.813, 15.499], [5.616, 7.81, 15.73], [2.503, 8.005, 15.242], [3.28, 0.693, 15.878], [8.48, 9.447, 14.452], [0.808, 7.74, 17.935], [9.144, 7.836, 14.072], [7.75, 6.618, 14.413], [6.15, 6.17, 19.745], [7.509, 9.662, 16.134], [6.876, 6.388, 16.124], [3.276, 7.726, 17.915], [5.569, 9.656, 13.6], [2.113, 9.703, 15.968], [3.479, 0.728, 17.719], [8.915, 9.546, 19.748], [0.374, 0.767, 16.05], [9.899, 10.487, 14.652], [4.077, 7.054, 15.272]]}, "run_times": ["melt and quench of 2 cells with the learned potential PET-MAD, 64 runs (164 atoms): 2,127 to 5,883 s each on 4 vCPUs (AMD EPYC, Intel Xeon).", "r²SCAN relaxation, 125 runs (164 atoms): 100 to 627 s each on 16 vCPUs (AMD EPYC, Intel Xeon).", "HSE06 single point, 4 runs (164 atoms): 667 to 823 s each on 16 vCPUs (AMD EPYC, Intel Xeon)."]}